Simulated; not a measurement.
{"material": "amorphous Zr₆₁Sr₃₉ oxynitride with 48% N", "family": "amorphous high-κ oxides", "design": {"base": "Zr", "second": "Sr", "second_percent": 39, "third": null, "third_percent": 0, "fourth": null, "fourth_percent": 0, "nitrogen": 48}, "nominal_atomic_percent": {"N": 27.12, "O": 29.38, "Sr": 16.97, "Zr": 26.54}, "method": "One cell of this glass, which learned potentials quenched from the melt and DFT then relaxed. One cell's values scatter about the glass's. Springs kept the hot anions from pairing. So fast a quench leaves more disorder than a real glass has, and the composition may really crystallise or unmix. VASP then calculated the cells in r²SCAN+rVV10 at one k-point, without spin. A cell counts as relaxed if no force is over 0.15 eV/Å. A learned potential proposes how the ions follow a strain or a field, and directions in which it slides are pinned. That can leave one cell's modulus a fifth too high. The moduli are Voigt's averages, an upper bound. Neighbours are counted within 1.32 times the cation's usual distance to its three nearest anions, and their means are over the cations. The mean bond length averages each kind of bond's median. The formation energy is from the elements' crystals and molecules, whose runs had their own cutoff and k-meshes, with no correction. The electrons' responses are plain r²SCAN's. The spectrum is of independent electrons on a finer mesh, with the empty bands raised by HSE06's shift. Tauc's line is fitted where α is 30,000 to 200,000 per cm, and no gap is given where it ends well below the cells' lowest transitions. The index is at 633 nm, from ε∞ in a finite field, with that spectrum's dispersion.", "check_against_measurements": {"summary": "Against measurements on dense films and bulk glasses of oxides and oxynitrides, this method's mean error, and its root-mean-square error in a change, were: density 1% low and 5% (45 cases); Young's modulus 18% low and 21% (29 cases); index 1% high and 3% (34 cases); dielectric constant κ 3% low and 37% (76 cases); Tauc gap 13% low and 23% (31 cases, and 1 with no value). Over amorphous materials of all sorts, they were 1% high and 2% for 50 bond lengths, and 1% high and 13% for 53 coordination numbers. No formation energy or thermal conductivity was compared.", "properties": {"density": {"bar": "met", "least_change_taken_as_resolved": "12%"}, "Young's modulus": {"bar": "missed, with an error in a change of 21% (23% among films), against a bar of 11% and 64% for predicting no change", "least_change_taken_as_resolved": "26%"}, "refractive index": {"bar": "missed, with an error in a change of 4.1% among films, against a bar of 3.5% and 19% for predicting no change", "least_change_taken_as_resolved": "7%"}, "dielectric constant κ": {"bar": "missed, with an error in a change of 37% (45% among films), against a bar of 15% and 90% for predicting no change", "least_change_taken_as_resolved": "57%"}, "Tauc gap": {"bar": "missed, with an error in a change of 23%, against a bar of 9% and 39% for predicting no change", "least_change_taken_as_resolved": "26%"}, "mean bond length": {"bar": "missed, with an error in a change of 2.7% among films, against a bar of 2% and 22% for predicting no change", "least_change_taken_as_resolved": "4%"}, "mean coordination number": {"bar": "missed, with an error in a change of 13% (15% among films), against a bar of 10% and 69% for predicting no change", "least_change_taken_as_resolved": "17%"}}}, "known_limit": "In the comparison with measurements, five of nine films with much La or Zr had a calculated κ of 1.6 to 1.8 times the measured one, though two of LaLuO₃ had a third too little. So a rise in κ that comes from adding either may not be real.", "atoms_in_the_cell": {"N": 26, "O": 29, "Sr": 16, "Zr": 26}, "density_g_per_cm3": 4.907, "youngs_modulus_gpa": 82.281, "mean_coordination": 5.595, "mean_bond_length_angstrom": 2.313, "formation_energy_ev_per_atom": -2.522, "static_dielectric_constant": 20.8, "refractive_index": 2.297, "tauc_gap_ev": 3.05, "bulk_modulus_gpa": 77.971, "shear_modulus_gpa": 31.07, "electronic_dielectric_constant": 4.903, "hse06_gap_between_levels_at_gamma_ev": 3.055, "failures": [], "structure_from_the_learned_potential": {"cubic_cell_side_angstrom": 11.63, "positions_angstrom": {"N": [[8.317, 5.261, 7.881], [9.034, 1.129, 3.602], [2.355, 7.253, 5.274], [0.854, 6.063, 11.507], [5.25, 8.725, 11.494], [8.951, 6.19, 11.011], [1.676, 8.093, 2.656], [10.649, 6.15, 2.225], [10.937, 7.41, 9.445], [7.845, 1.069, 0.804], [2.129, 3.291, 0.844], [3.846, 5.62, 1.294], [4.117, 9.534, 8.657], [9.215, 10.252, 9.824], [4.582, 9.589, 5.87], [10.444, 3.953, 0.252], [5.492, 2.915, 2.008], [10.845, 7.332, 5.548], [7.04, 2.852, 4.543], [7.093, 6.243, 1.935], [3.309, 3.646, 9.801], [8.5, 5.204, 4.192], [5.22, 1.35, 10.834], [11.217, 2.965, 2.812], [3.077, 6.608, 9.662], [8.227, 3.522, 2.012]], "O": [[1.297, 9.051, 11.431], [7.309, 7.813, 9.293], [5.608, 6.053, 10.59], [4.667, 4.919, 3.968], [6.991, 11.32, 8.233], [8.473, 1.964, 7.891], [7.23, 3.688, 10.288], [2.572, 0.428, 0.976], [9.332, 10.791, 6.58], [11.179, 0.529, 8.454], [2.084, 0.801, 9.81], [0.736, 11.575, 3.339], [1.877, 4.979, 3.171], [11.105, 4.278, 8.671], [5.327, 4.138, 7.367], [4.675, 0.866, 6.803], [1.224, 10.101, 5.643], [4.778, 6.858, 7.505], [4.569, 7.953, 2.656], [2.729, 2.226, 3.532], [10.204, 8.936, 0.532], [1.632, 1.396, 6.243], [1.595, 8.455, 8.001], [10.691, 8.699, 3.202], [11.168, 0.799, 0.92], [2.323, 4.473, 7.015], [6.165, 11.493, 3.768], [7.949, 7.961, 5.109], [10.417, 3.229, 5.873]], "Sr": [[1.752, 10.976, 7.869], [6.042, 2.225, 8.6], [1.26, 2.549, 8.356], [6.661, 5.851, 6.16], [0.579, 6.259, 7.163], [11.179, 0.412, 5.438], [9.118, 8.387, 7.163], [4.516, 2.91, 5.497], [6.132, 9.114, 4.02], [9.992, 10.773, 2.3], [7.479, 0.626, 5.781], [1.143, 3.494, 4.987], [3.221, 9.651, 1.158], [6.709, 10.859, 10.822], [0.077, 11.116, 10.715], [3.004, 11.594, 4.77]], "Zr": [[9.735, 2.273, 1.233], [9.357, 8.317, 10.431], [7.095, 1.374, 2.878], [6.611, 4.49, 3.172], [5.211, 10.688, 7.461], [3.594, 3.76, 2.347], [9.246, 3.259, 4.124], [9.495, 7.059, 4.113], [1.213, 1.388, 2.13], [7.45, 5.657, 9.726], [9.454, 3.676, 7.614], [3.768, 5.013, 8.26], [10.804, 5.391, 10.385], [3.415, 8.215, 6.836], [3.227, 1.783, 11.064], [8.907, 5.39, 1.35], [2.802, 5.132, 11.222], [5.062, 7.915, 9.661], [1.371, 7.764, 9.929], [6.521, 2.568, 0.197], [0.054, 7.802, 1.45], [3.044, 6.738, 3.377], [0.386, 4.534, 1.683], [0.72, 8.498, 4.61], [5.431, 6.936, 0.992], [9.246, 0.002, 8.363]]}}, "structure_relaxed_by_dft": {"cubic_cell_side_angstrom": 11.591, "positions_angstrom": {"N": [[8.316, 5.324, 7.862], [8.96, 1.064, 3.626], [2.341, 7.219, 5.283], [0.81, 6.045, 11.462], [5.25, 8.716, 11.517], [8.891, 6.177, 10.934], [1.648, 8.059, 2.66], [10.565, 6.093, 2.232], [10.882, 7.379, 9.382], [7.814, 1.038, 0.802], [2.13, 3.292, 0.838], [3.83, 5.629, 1.309], [4.091, 9.54, 8.66], [9.243, 10.25, 9.772], [4.632, 9.545, 5.858], [10.394, 3.928, 0.209], [5.482, 2.911, 1.99], [10.813, 7.264, 5.538], [6.96, 2.809, 4.544], [7.124, 6.283, 2.048], [3.303, 3.649, 9.776], [8.444, 5.102, 4.373], [5.233, 1.349, 10.771], [11.171, 2.917, 2.771], [3.042, 6.604, 9.642], [8.211, 3.526, 2.011]], "O": [[1.252, 9.033, 11.435], [7.252, 7.856, 9.298], [5.549, 6.046, 10.585], [4.645, 4.897, 3.968], [7.005, 11.303, 8.222], [8.478, 1.999, 7.854], [7.225, 3.713, 10.272], [2.577, 0.427, 0.946], [9.315, 10.741, 6.536], [11.186, 0.544, 8.339], [2.081, 0.817, 9.764], [0.747, 11.504, 3.31], [1.846, 4.956, 3.15], [11.062, 4.239, 8.583], [5.334, 4.141, 7.373], [4.686, 0.865, 6.816], [1.285, 10.048, 5.624], [4.76, 6.858, 7.522], [4.547, 7.923, 2.673], [2.709, 2.213, 3.501], [10.089, 8.878, 0.54], [1.711, 1.405, 6.18], [1.587, 8.456, 7.995], [10.628, 8.654, 3.197], [11.129, 0.782, 0.896], [2.353, 4.436, 6.982], [6.056, 11.432, 3.718], [7.924, 7.899, 5.106], [10.424, 3.135, 5.801]], "Sr": [[1.819, 10.969, 7.82], [6.071, 2.228, 8.568], [1.251, 2.537, 8.291], [6.625, 5.869, 6.154], [0.612, 6.255, 7.157], [11.179, 0.405, 5.437], [9.11, 8.347, 7.145], [4.398, 2.911, 5.554], [6.159, 9.056, 3.971], [9.93, 10.735, 2.278], [7.439, 0.605, 5.744], [1.13, 3.496, 4.955], [3.197, 9.634, 1.182], [6.72, 10.818, 10.788], [0.096, 11.103, 10.641], [3.043, 11.536, 4.698]], "Zr": [[9.698, 2.258, 1.186], [9.298, 8.303, 10.37], [7.034, 1.336, 2.87], [6.601, 4.446, 3.217], [5.232, 10.652, 7.46], [3.59, 3.74, 2.347], [9.224, 3.195, 4.076], [9.438, 6.945, 4.118], [1.206, 1.368, 2.1], [7.38, 5.661, 9.668], [9.418, 3.715, 7.49], [3.765, 5.006, 8.25], [10.735, 5.371, 10.283], [3.408, 8.21, 6.817], [3.239, 1.792, 11.007], [8.851, 5.386, 1.28], [2.786, 5.139, 11.199], [5.023, 7.928, 9.671], [1.336, 7.762, 9.913], [6.516, 2.55, 0.195], [0.001, 7.78, 1.465], [3.023, 6.7, 3.377], [0.364, 4.507, 1.65], [0.705, 8.461, 4.593], [5.443, 6.923, 1.032], [9.242, 0.028, 8.303]]}}, "run_times": ["melt and quench on the learned potential PET-MAD-S 1.6 (with VASP's single points, to correct its pressure), 6 runs (97 to 103 atoms): 8,177 to 8,749 s each on 4 vCPUs (AMD EPYC).", "r²SCAN+rVV10 relaxation in VASP, 6 runs (97 to 103 atoms): 322 to 1,553 s each on 16 vCPUs (AMD EPYC, Intel Xeon).", "r²SCAN response to a field in VASP, 4 runs (97 to 103 atoms): 2,065 to 3,685 s each on 16 vCPUs (AMD EPYC, Intel Xeon).", "r²SCAN+rVV10 force constants in VASP, 4 runs (97 to 103 atoms): 1,009 to 1,291 s each on 16 vCPUs (AMD EPYC).", "r²SCAN+rVV10 elastic constants in VASP, 6 runs (97 to 103 atoms): 1,151 to 2,436 s each on 16 vCPUs (AMD EPYC).", "HSE06 levels in VASP, 4 runs (97 to 103 atoms): 272 to 480 s each on 16 vCPUs (AMD EPYC, Intel Xeon).", "r²SCAN optical spectrum in VASP, 4 runs (97 to 103 atoms): 1,164 to 2,558 s each on 16 vCPUs (AMD EPYC)."]}